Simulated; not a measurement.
{"formula": "Ti3Ru4Zn", "space_group": "P4/mmm", "property": "relaxed structure and formation energy", "method": {"name": "r²SCAN", "program": "dft", "known_error": "On alloys and other crystals with few anions or none in our tests, it missed measured formation enthalpies by 0.05 eV per atom and volumes by 1.5% on average. Its competing phases and elements may have used any of our builds. Put on one zero, their energies agreed within 0.13 meV per atom in nine of ten, but about one magnetic run in fifty ended in another state."}, "notes": ["A learned potential took the relaxation's first steps, and DFT finished it. No distortion of lower symmetry was looked for, except any that an order of spins or orbitals brings, so the crystal may be unstable against one.", "The hull is built from a list of measured and predicted phases of these elements, in the same method. Most of those were relaxed by a learned potential and then loosely by DFT, which in a few left the potential's cell as it was.", "In our tests the cohesive energies of 22 transition metals missed by 0.4 eV per atom on average, and a compound carries its elements' errors in proportion.", "The states at the Fermi level are averaged over about 0.1 eV.", "A label such as Ti1 counts that element's sites, in the structure's order.", "The formation energy is relative to ω-Ti (lower in r²SCAN than its usual form), hcp Ru and hcp Zn."], "structure": {"cell": {"a": 3.065, "c": 12.042}, "sites": [["Ti", "1a", 0, 0, 0], ["Ti", "2g", 0, 0, 0.2584], ["Ru", "2h", 0.5, 0.5, 0.1254], ["Ru", "2h", 0.5, 0.5, 0.3749], ["Zn", "1b", 0, 0, 0.5]], "relaxed_in": "r²SCAN", "before_relaxation": {"source": "a calculated one from the Alexandria database", "space_group": "P4/mmm", "cell": {"a": 3.082, "c": 12.169}, "sites": [["Ti", "1a", 0, 0, 0], ["Ti", "2g", 0, 0, 0.2574], ["Ru", "2h", 0.5, 0.5, 0.1251], ["Ru", "2h", 0.5, 0.5, 0.3743], ["Zn", "1b", 0, 0, 0.5]]}}, "values": {"formation_energy_eV_per_atom": -0.65, "energy_above_hull_meV_per_atom": 8, "cohesive_energy_eV_per_atom": 5.74, "band_gap_eV": 0.0, "states_at_fermi_level_per_eV_per_atom": 0.47, "unenhanced_sommerfeld_coefficient_mJ_per_K2_per_mol_of_atoms": 1.11, "density_g_per_cm3": 9.0, "volume_Å3_per_atom": 14.14, "magnetic_order": "none", "dimensions_of_bonding": 3, "is_polar": false, "nearest_neighbours_Å": {"Ti–Ru": 2.58, "Ru–Zn": 2.64}, "neighbours": {"Ti1": "8 Ru at 2.64 Å and 6 Ti (4 at 3.07 and 2 at 3.11 Å)", "Ti2": "8 Ru (4 at 2.58 and 4 at 2.69 Å), 1 Zn at 2.91 Å and 5 Ti (4 at 3.07 and 1 at 3.11 Å)", "Ru1": "8 Ti (4 at 2.64 and 4 at 2.69 Å) and 6 Ru (1 at 3.00, 1 at 3.02 and 4 at 3.07 Å)", "Ru2": "4 Ti at 2.58 Å, 4 Zn at 2.64 Å and 6 Ru (1 at 3.00, 1 at 3.01 and 4 at 3.07 Å)", "Zn": "8 Ru at 2.64 Å, 2 Ti at 2.91 Å and 4 Zn at 3.07 Å"}, "lowest_mixture_of_other_formulas": [{"formula": "TiRu", "space_group": "Pm-3m", "share_of_atoms": 0.75, "formation_energy_eV_per_atom": -0.839, "structure_is_from": "the Materials Project"}, {"formula": "RuZn3", "space_group": "I4/mmm", "share_of_atoms": 0.167, "formation_energy_eV_per_atom": -0.175, "structure_is_from": "the Materials Project"}, {"formula": "Ru", "share_of_atoms": 0.083}], "energy_above_that_mixture_meV_per_atom": 8}, "notes_on_the_results": {"notes": ["Another structure of this formula, one built by analogy with a form of Ti₃Co₄Zn, in space group R-3m, lies 4 meV per atom below the crystal, which counts as a tie, and has nearly the same volume.", "No lower state came from starting with parallel or opposed spins."]}, "run_times": {"relaxation_and_ground_state": ["The learned potential PET-MAD, first guess at the structure, which DFT may not use (8 atoms): 9 s on 4 vCPUs (AMD EPYC).", "r²SCAN single point, 11 runs: from 9 s (8 atoms, 72 k-points, spin-polarised) to 44 s (16 atoms, 128 k-points, spin-polarised, light settings) on 4 vCPUs (Intel Xeon), summing to 4.4 min.", "r²SCAN relaxation (8 atoms, 324 k-points, 6 steps): 29 s on 4 vCPUs (Intel Xeon).", "r²SCAN relaxation (8 atoms, 768 k-points, 5 steps): 9 s on 16 vCPUs (Intel Xeon).", "r²SCAN single point with band energies (8 atoms, 392 k-points, bands at 196 k-points): 35 s on 4 vCPUs (Intel Xeon).", "Together these used 25 vCPU-minutes."]}}